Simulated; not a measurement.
{"formula": "Ba3Sb2", "space_group": "P-3m1", "property": "Bader charges", "method": {"name": "r²SCAN+rVV10, with Bader's analysis of the density", "program": "our DFT code", "known_error": "In our tests on over 100 crystals, our DFT code's and VASP's mean charges of an element differed by 0.01 e in the median, and by about 0.3 e at most, in perchlorates, where our DFT code's match a calculation with all the electrons."}, "notes": ["A Bader charge is not an oxidation state: in a salt it's usually smaller, and in an alloy it also counts how the atoms share the space.", "Our own script averages the atoms' charges, and gives any maximum of the density on a bond between two like atoms of a non-metal or metalloid to those atoms.", "The values leave out spin–orbit coupling."], "caution": "The crystal's structure or ground state is in some doubt; see the notes after the results.", "values": {"mean_charges_e": {"Ba": 1.26, "Sb": -1.89}, "mean_basin_volumes_Å3": {"Ba": 32.6, "Sb": 61.0}}, "structure": {"cell": {"a": 5.888, "c": 7.326}, "sites": [["Ba", "1a", 0, 0, 0], ["Ba", "2d", "1/3", "2/3", 0.3027], ["Sb", "2d", "1/3", "2/3", 0.7877]], "relaxed_in": "r²SCAN+rVV10", "starting_structure": "a calculated one from the Alexandria database"}, "ground_state": {"method": "r²SCAN+rVV10", "program": "our DFT code", "energy_above_hull_meV_per_atom": 23, "magnetic_order": "none"}, "notes_on_the_results": {"notes": ["The remaining notes are on the crystal's structure and ground state.", "The crystal's relaxation began in space group C2/m with 15 atoms in the primitive cell, and ended within 0.03 Å of the higher symmetry of space group P-3m1.", "The crystal lies 23 meV per atom above another structure of this formula, one from our own calculations in space group Pnma.", "In r²SCAN+rVV10, a gap as narrow as this crystal's is often half the real one, or less."]}, "run_times": {"this_property": ["Our DFT code, r²SCAN+rVV10 single point with Bader charges (5 atoms, 240 k-points): 13 s on 4 vCPUs (AMD EPYC)."]}}